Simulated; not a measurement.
{"formula": "AcScNpO6", "space_group": "P-31c", "property": "magnetic ground state among collinear orders", "method": {"name": "r²SCAN", "program": "dft", "known_error": "On compounds of Ce, Yb and the actinides in our tests, it told rightly whether a magnet has a net moment or is an antiferromagnet in 29 of 41, and gave moments to 30 of 43 that have no magnetic order."}, "notes": ["The moments are spins alone, and a site's is that within a sphere whose radius is about 0.4 of its atom's shortest bond.", "The values with spin–orbit coupling rest on a further run, with no atom moved and the spins started along c. All the others leave it out. A small change in an actinide's spin doesn't show that the coupling matters little.", "A partly filled 5f shell has several states in r²SCAN, and a calculation can end in one that is up to 0.1 eV per atom above the lowest, with another gap and another ranking of the magnetic orders.", "The moments on neptunium are the spins alone, without the orbital moment, which opposes the spin and is usually as large or larger. The real moments on neptunium, and their order, may be quite different, or they may vanish.", "r²SCAN puts the filled 5f levels of neptunium too high and the empty ones too low, so the real gap may be much wider than r²SCAN's, as it was by 1.5 to 2 eV in our tests of three dioxides.", "With spin–orbit coupling a gap in r²SCAN is usually too narrow, so it needn't be nearer the real one than the gap without."], "caution": "Some of these results are doubtful; see the notes after them.", "structure": {"cell": {"a": 5.567, "c": 10.528}, "sites": [["Sc", "2c", "1/3", "2/3", 0.25], ["Ac", "2b", 0, 0, 0], ["Np", "2d", "2/3", "1/3", 0.25], ["O", "12i", 0.0067, 0.3705, 0.6446]], "relaxed_in": "r²SCAN", "starting_structure": "a calculated one from the Alexandria database"}, "values": {"magnetic_order": "ferromagnetic", "kind_of_order_is_decided_in_this_method": false, "net_moment_μB_per_formula_unit": 1.0, "magnetisation_T": 0.082, "site_moments_μB": {"Np": 1.01, "O": -0.04}, "with_spin_orbit": {"sizes_of_spin_moments_μB": {"Np": 0.94}, "net_spin_moment_μB_per_formula_unit": 0.94}, "without_it_on_the_same_k_points": {"sizes_of_spin_moments_μB": {"Np": 1.01}, "net_spin_moment_μB_per_formula_unit": 1.0}, "list_of_orders": [{"order": "parallel spins", "energy_meV_per_magnetic_atom": 0}, {"order": "spins opposed in none of the Np–Np pairs at 5.57 Å and half at 6.17 Å", "energy_meV_per_magnetic_atom": 0.0}, {"order": "spins opposed in none of the Np–Np pairs at 5.57 Å and all at 6.17 Å", "energy_meV_per_magnetic_atom": 0.0}, {"order": "spins opposed in 2/3 of the Np–Np pairs at 5.57 Å and 1/3 at 6.17 Å", "energy_meV_per_magnetic_atom": 0.1}]}, "ground_state": {"method": "r²SCAN", "program": "dft", "energy_above_hull_meV_per_atom": 0}, "notes_on_the_results": {"notes": ["By their coarse meshes of k-points, the list's energies can be several meV off.", "The lowest orders that were compared lie within 1 meV per magnetic atom of each other, so in this method the crystal would order only below about 10 K, if at all, unless other pairs of spins couple more strongly.", "The magnetic order is undecided, since the lowest states are too close to rank with confidence. One of them has opposed spins and no net moment, and the values are for another.", "This is the lowest state found from seven collinear starts. The list's distances and energies, per Np, are from rougher runs with fewer k-points, on the structure relaxed from parallel spins. The gap depends on the order: in r²SCAN and on the same k-points, another state, with opposed spins and no net moment, has a gap that is 0.05 eV wider. The list leaves out further states, from +0.1 up."]}}